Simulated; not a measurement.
{"step": "AlCl* → Al* + Cl*", "face": "Cu(111)", "about": "Part of a network of reactions for the thermal atomic layer deposition of Cu on itself. The slab was cut from the crystal at rev-vdW-DF2's lattice (a = 3.608 Å), and is 6.2 Å thick, with its lowest 50% of atoms held. In rev-vdW-DF2's tests of this slab with Cl, CO and an adatom, a finer k-mesh than the energies' moved an energy of adsorption by up to 0.02 eV (1.4%), a wider cell (where the site was the same) by 0.03 eV (2.2%), and more held layers by 0.04 eV (3.0%), where the percentages are of those energies' mean size.", "method": "Plane-wave PAW DFT in our DFT code. rev-vdW-DF2 made the structures and vibrations, from starts that learned potentials proposed, and r²SCAN+rVV10, optB88-vdW and RPBE are single points on those structures. optB88-vdW is close kin to rev-vdW-DF2, so their agreement shows little, and RPBE has no dispersion, so it binds large fragments too weakly. A star marks what is adsorbed. Each fragment is alone in its cell on a clean face, where a film that grows is crowded and rough. Energies are electronic, with no zero-point energy unless they say so. The slab is Cu64, with its lowest 32 atoms held, in a cell of 0.90 nm² by 22.5 Å, with a dipole correction. Its k-mesh is 2×2 shifted for structures and 4×4 shifted for energies, which are extrapolated from a Gaussian smearing of 0.2 eV. Each energy had a search for lower electronic states. rev-vdW-DF2's also tested for a magnet, and the other methods have spin only where it found one. Wavenumbers are with the slab held still, so by the reduced mass the stretch of a bond to one of its atoms is too low, by up to about half where that atom is much the lighter. Reactants and products are each at their lowest found, and apart, from runs that aren't among those timed here. Free molecules and solids were relaxed in rev-vdW-DF2 too, in cells and meshes of their own, and each method has one cutoff for them and the slab. Atoms count as bonded within 1.22 times the sum of their covalent radii plus 0.1 Å, and hollows of different stacking aren't told apart.", "search": "The learned potential PET-MAD began 18 scans and 40 guesses with the bonds half made, and refined the lowest, which it also tried at 24 other places. Another learned potential climbed from 32 copies of the lowest tops. DFT tried 4 of the lowest paths, and a lower one may exist. Moves between sites and conformers are taken to be faster than the step. One calculator jumped between all these structures, which is the likely cause of any warning on its trajectory's energy.", "known_errors": ["Against 15 barriers of small molecules on Ru, Rh, Ir and NiAl, derived from measurements (three are those of functionals that match molecular beams, one of them RPBE), the mean absolute error was 0.41 eV (46% of the mean size) in rev-vdW-DF2, 0.50 (55%) in r²SCAN+rVV10, 0.35 (39%) in optB88-vdW and 0.16 (18%) in RPBE. On average rev-vdW-DF2 put the 7 from the gas 0.56 eV (77%) too low, the 5 splittings on the surface 0.29 eV (31%) too low and the 3 recombinations 0.28 eV (22%) too high. In rev-vdW-DF2, 29 differences between them of over 0.2 eV (0.87 on average) were 58% off, and 86% had the right sign. So rev-vdW-DF2 missed our pass mark (0.2 eV and 25%, with differences under 50% off and 85% right in sign). RPBE met it. Trends between faces are barely tested. No measured case had a halogen, a precursor or a large ligand, or was on Mo or a silicide.", "In all 26 whole reactions that were checked against tabulated enthalpies (of metal halides, carbonyls and RuO₄), all four methods put the way from the gaseous precursor to the film too far uphill, by a mean 1.6 to 1.9 eV a molecule (47% to 57% of the mean size). Their spread doesn't show this error, and how it's shared among the steps is unknown.", "A random 162 steps were searched again on PET-MAD alone, about three times as hard and from another seed. In rev-vdW-DF2 its top was over 0.1 eV lower (about 14% of a typical barrier) in 24, and that much higher in 11. Only 10 of the lower ones were converged saddles that lead to the products, and those were at most 0.5 eV lower.", "As a test of the program alone, VASP made r²SCAN+rVV10 single points on the same structures for 1099 steps of smaller fragments without spin. Its barriers differed from our DFT code's by a mean 0.004 eV (0.6% of their mean size), and by at most 0.03."], "outcome": "The top is a saddle that was converged on DFT's forces, with a negative curvature along its mode. DFT relaxations from its two sides gave the structures before and after it. Those could stop at 0.05 eV/Å, so either may be a shelf and no true minimum.", "top_above_the_reactants_eV": {"rev-vdW-DF2": 0.94, "r²SCAN+rVV10": 0.98, "optB88-vdW": 0.96, "RPBE": 1.37, "range": "0.43 eV, 40% of their mean size (0.04 eV without RPBE)"}, "top_above_the_free_molecule_eV": {"rev-vdW-DF2": -1.19, "r²SCAN+rVV10": -1.66, "optB88-vdW": -1.13, "RPBE": -0.4, "range": "1.26 eV, 115% of their mean size (0.53 eV without RPBE)", "signs": "agree"}, "reaction_energy_eV": {"rev-vdW-DF2": 0.86, "r²SCAN+rVV10": 0.81, "optB88-vdW": 0.9, "RPBE": 1.31, "range": "0.50 eV, 52% of their mean size (0.09 eV without RPBE)", "signs": "agree"}, "rates": {"about": "By transition-state theory, at kT/h over the highest in free energy of the top and the two sides, with no tunnelling, diffusion or count of equivalent paths. Where two fragments meet, a constant is per site, and is to be multiplied by both coverages. The adsorbate's atoms vibrate harmonically on a rigid slab, with imaginary modes and those under 50 cm⁻¹ raised to that, which understates the entropy of what is loosely bound.", "°C": [200, 300, 400], "forward": {"rev-vdW-DF2_zero_point_change_to_the_top_eV": -0.03, "rev-vdW-DF2_prefactor_over_the_top_at_300_°C_per_s": "3.1e+12", "log10_rate_constant_per_s": {"rev-vdW-DF2": [2.7, 4.4, 5.7], "r²SCAN+rVV10": [2.2, 4.1, 5.3], "optB88-vdW": [2.5, 4.2, 5.5], "RPBE": [-1.8, 0.7, 2.5], "range": [4.5, 3.7, 3.2], "range_without_RPBE": [0.5, 0.3, 0.4]}}, "backward": {"rev-vdW-DF2_zero_point_change_to_the_top_eV": -0.01, "rev-vdW-DF2_prefactor_over_the_top_at_300_°C_per_s": "6.9e+12", "log10_rate_constant_per_s": {"rev-vdW-DF2": [12.1, 12.3, 12.4], "r²SCAN+rVV10": [11.1, 11.4, 11.6], "optB88-vdW": [12.3, 12.4, 12.5], "RPBE": [12.3, 12.4, 12.5], "range": [1.2, 1.0, 0.9], "range_without_RPBE": [1.2, 1.0, 0.9]}}, "from_the_gas": {"about": "Of an ideal gas that is trapped at every collision, and then either leaves or takes this step, on 15 sites a nm².", "collisions_per_site_and_s_at_10_Pa": [10000.0, 9300.0, 8600.0], "log10_chance_per_collision": {"rev-vdW-DF2": [0.0, 0.0, 0.0], "r²SCAN+rVV10": [0.0, 0.0, 0.0], "optB88-vdW": [0.0, 0.0, 0.0], "RPBE": [-0.1, -0.2, -0.4], "range": [0.1, 0.2, 0.4], "range_without_RPBE": [0.0, 0.0, 0.0]}}}, "in_rev-vdW-DF2": {"apart": {"AlCl*": "Al to 3 Cu", "Al*": "Al to 3 Cu", "Cl*": "Cl to 3 Cu"}, "along_the_path": {"before": {"eV_against_the_top_on_the_structures_mesh": -0.94, "parting_Al1–Cl2_Å": 2.1, "bonded": "Al to 3 Cu"}, "top": {"eV_against_the_top_on_the_structures_mesh": 0.0, "parting_Al1–Cl2_Å": 3.06, "bonded": "Al to 3 Cu; Cl to 3 Cu"}, "after": {"eV_against_the_top_on_the_structures_mesh": -0.13, "parting_Al1–Cl2_Å": 4.52, "bonded": "Al to 3 Cu; Cl to 3 Cu"}}, "at_the_top": {"bonds_to_the_slab_Å": {"Al1–Cu(s)": [2.44, 2.45, 2.56], "Cl2–Cu(s)": [2.48, 2.48, 2.49]}, "bader_charge_e": 0.25, "bader_charges_e": {"Al1": 0.81, "Cl2": -0.56}, "work_function_eV": {"clean": 5.02, "with_it": 4.78}, "d_band_centre_of_the_bonded_atoms_when_clean_eV": -2.44, "largest_move_of_a_slab_atom_Å": 0.06, "wavenumbers_cm-1": "26i 69 72 113 180 215", "structure_Å": "Al1 0.00 0.00 1.96; Cl2 2.65 -1.53 1.99; Cu(s) 1.40 -0.80 -0.03; Cu(s) 0.15 1.44 -0.01; Cu(s) -1.17 -0.84 -0.02; Cu(s) 2.69 -3.07 0.05; Cu(s) 4.00 -0.79 0.05"}}, "notes": ["No barrier was sought between the gas and its adsorbed state."], "run_times": ["a search for a fragment's poses with the learned potential PET-MAD (66 atoms): 114 s on 16 vCPUs (AMD EPYC).", "a search for a step's saddles with the learned potential PET-MAD (66 atoms): 841 s on 16 vCPUs (Intel Xeon).", "rev-vdW-DF2 search for a saddle and its ends in our DFT code, with the learned potential PET-MAD choosing the steps, 2 runs (66 atoms): 225 to 843 s each on 16 vCPUs (AMD EPYC).", "rev-vdW-DF2 relaxation of a slab in our DFT code (64 atoms): 33 s on 16 vCPUs (AMD EPYC).", "rev-vdW-DF2 single point on a slab in our DFT code, with a search for lower electronic states, 3 runs (64 to 66 atoms): 61 to 612 s each on 16 vCPUs (AMD EPYC, Intel Xeon).", "r²SCAN+rVV10 single point on a slab in our DFT code, with a search for lower electronic states, 2 runs (64 to 66 atoms): 156 to 317 s each on 16 vCPUs (AMD EPYC, Intel Xeon).", "optB88-vdW single point on a slab in our DFT code, with a search for lower electronic states, 2 runs (64 to 66 atoms): 51 to 79 s each on 16 vCPUs (AMD EPYC).", "RPBE single point on a slab in our DFT code, with a search for lower electronic states, 2 runs (64 to 66 atoms): 42 to 58 s each on 16 vCPUs (AMD EPYC, Intel Xeon).", "searches for saddles and their ends with a learned potential, and not DFT (66 atoms): 12 s on one shared H100.", "rev-vdW-DF2 force constants of an adsorbate by finite differences in our DFT code (66 atoms): 184 s on 16 vCPUs (AMD EPYC)."]}